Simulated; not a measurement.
{"formula": "Rb2RhF6", "space_group": "P-3m1", "property": "lattice thermal conductivity", "of": {"temperature_K": 300}, "method": {"name": "the phonons' Boltzmann equation with three-phonon, four-phonon and isotope scattering but none by spins, and wave-like tunnelling between branches, on forces from r²SCAN", "program": "The DFT code, phono3py 4.13 and FourPhonon 1.3, with our own scripts for the force constants", "known_error": "Our test against measurement left out runs that failed such a check."}, "notes": ["The crystal is taken as perfectly ordered, and any mixing of its elements on one kind of site, as in a solid solution, would usually lower the conductivity, and greatly if their masses differ widely.", "The forces are those of the antiferromagnetic state that was calculated, at 0 K. Heat that the spins carry is left out, and so is their scattering of phonons. That scattering would lower the lattice's part, above all where the spins are disordered. In our test at 300 K, MnF₂, MnO and MnTe, and NiO and Fe₂O₃ with a U, came out at 0.7 to 1.4 times their measured conductivities, but Cr₂O₃ at 3.4 times.", "Wavevectors q are in the reciprocal axes of the conventional cell.", "The remaining notes are on the crystal's structure and ground state.", "r²SCAN can choose the wrong magnetic order, or give one to a crystal that really has none."], "caution": "Some of these results are doubtful; see the notes after them.", "values": {"conductivity_W_per_m_K": null}, "structure": {"cell": {"a": 5.913, "c": 4.778}, "sites": [["Rb", "2d", "1/3", "2/3", 0.2899], ["Rh", "1a", 0, 0, 0], ["F", "6i", 0.1562, 0.8438, 0.7771]], "relaxed_in": "r²SCAN", "starting_structure": "a calculated one from the Materials Project"}, "ground_state": {"method": "r²SCAN", "program": "dft", "energy_above_hull_meV_per_atom": 0, "magnetic_order": "antiferromagnetic"}, "notes_on_the_results": {"notes": ["The conductivity isn't settled, since the fitted force constants miss the harmonic forces by 5.9%, where the limit is 5%. That is a failure of the fit, which in a magnet or a metal can come of the electrons changing their state as the atoms move.", "The fitted force constants miss the cubic forces by 35.1%, where the limit is 25%. That is a failure of the fit, which in a magnet or a metal can come of the electrons changing their state as the atoms move. The solution itself came to 1.08 W/(m K), as a mean over directions. That and the figures below may be far off, and count as no values. The force constants were fitted to the forces in 52 randomly displaced supercells, with Born charges found by perturbation theory with PBEsol+U, on the crystal as relaxed in that, with a U of 3.5 eV on Rh.", "By direction, the solution came to 1.15 W/(m K) in the plane of a and b, and 0.95 along c.", "The heat capacity is 2.25 MJ/(m³ K). In displacements as large as classical thermal motion's, the cubic forces are 21% of the harmonic ones. The strongest bonds set that figure, which says little of a loosely held atom. Over all the modes, most of which carry little heat, the phonons' widths are on average 4.9% of their frequencies, and would be 2.0% without four-phonon scattering. Four-phonon collisions make 28% of the scattering of those that carry the heat.", "Half of the heat is carried by phonons below 49 cm⁻¹, and nine tenths below 228, in a spectrum that reaches 617 and whose widest gap runs from 431 to 536. Half is carried by free paths of over 6.1 nm, in modes that hold 2.0% of the heat capacity. Half is carried by phonons that are faster than 1.6 km/s, and half by those that live longer than 3.7 ps. These medians follow whichever modes still carry the heat, so more scattering can raise them.", "By frequency, in steps of 50 cm⁻¹ from zero, the shares of the heat are 53, 31, 3, 0, 5, 1, 0 and 3%, with 4% above 400. By branch, counted from the lowest at each wavevector, the first 6 carry 18, 25, 31, 1, 3 and 3%, and the other 21 together 20%.", "These are the 8 modes with the largest shares of the heat on this mesh of 1,053 wavevectors, each with its number of equivalent wavevectors, its frequency, speed and lifetime, and their joint share: branch 3 at q = (1/9, 0, 0), ×6, 25 cm⁻¹, 3.4 km/s, 10 ps, 4.2%; branch 3 at q = (1/9, 1/9, 1/13), ×12, 45 cm⁻¹, 3.1 km/s, 5.9 ps, 2.6%; branch 3 at q = (1/9, 1/9, 0), ×6, 43 cm⁻¹, 3.3 km/s, 7.9 ps, 2.0%; branch 3 at q = (0, 0, 1/13), ×2, 16 cm⁻¹, 3.0 km/s, 25 ps, 2.0%; branch 3 at q = (1/9, 0, 1/13), ×6, 28 cm⁻¹, 3.1 km/s, 6.9 ps, 1.9%; branch 3 at q = (2/9, 0, 0), ×6, 49 cm⁻¹, 3.2 km/s, 8.1 ps, 1.9%; branch 3 at q = (0, 1/9, 1/13), ×6, 30 cm⁻¹, 3.3 km/s, 6.1 ps, 1.8%; branch 2 at q = (1/9, 0, 0), ×6, 13 cm⁻¹, 1.9 km/s, 15 ps, 1.8%. The modes nearest Γ also stand for the longer waves that the mesh misses, so their shares, and those of the lowest frequencies, depend on the mesh. The four-phonon rates are sampled at random, so the lifetime and share of a mode that is scattered mostly that way can be far off.", "It would be 69% higher without four-phonon scattering, the same with one isotope of each element, and the same by relaxation times, which treat every collision as resisting the flow. The rise without four-phonon scattering is more than those collisions' share suggests, partly since it rests on modes with little other scattering, which are sampled coarsely. Tunnelling between modes gives 16% of it, or 0.18 W/(m K), which is left out of the shares of the heat above. Our own correction for the longest sound waves, which phono3py's mesh samples poorly, gives 7% of the conductivity. In grains of 100 nm, whose walls scatter every phonon, it is 0.99 W/(m K), or 92% as much. That includes 0.18 W/(m K) of tunnelling, which was calculated again with the walls' scattering added to the modes' widths. Of the heat in those grains, tunnelling aside, half is carried below 50 cm⁻¹ and nine tenths below 241, and the lowest three branches carry 71%. With tunnelling, the conductivity within such a grain is 1.05 W/(m K) along a, 1.05 along b and 0.87 along c. Tunnelling isn't calculated again for the mean values without four-phonon scattering and with one isotope of each element, but is held at 0.18 W/(m K).", "By the fitted force constants, the lowest optical mode at Γ is 73 cm⁻¹, moving the atoms mostly along c, with 100% of its kinetic energy on Rb; and the lowest mode of the waves that double the cell, at M, is 45 cm⁻¹, moving the atoms mostly along c, with 44% of its kinetic energy on F, 42% on Rh and 14% on Rb. A mode can be low because its atoms are heavy, so these shares needn't show which atom is held most loosely.", "At 300 K its phonons are strongly damped. Heat then also shifts their frequencies, which is left out, and can change the value by a third or more.", "A separate calculation of its harmonic spectrum, by frozen waves, found no imaginary mode at its own wavevectors.", "The remaining notes are on the crystal's structure and ground state.", "Learned potentials relaxed some other structures of this formula and put them higher, and DFT didn't calculate them, so one may still be lower.", "Without a U, the gap in r²SCAN of a compound with moments on an open d shell can be several times too narrow.", "The ground state leaves out spin–orbit coupling, which is strong on Rh, and can change or remove the moments, and with them the order and any gap."]}, "run_times": {"this_property": ["Drawing of randomly displaced supercells: 2 s on 4 vCPUs (Intel Xeon).", "r²SCAN single point, 56 runs (spin-polarised): from 1.7 min (54 atoms, 3×3×3 k-mesh) to 12 min (90 atoms, 48 k-points) on 16 vCPUs (AMD EPYC), summing to 3.8 h.", "PBEsol+U single point, 5 runs (18 atoms, spin-polarised): from 6 s (36 k-points, light settings) to 19 s (196 k-points) on 4 vCPUs (AMD EPYC), summing to 53 s.", "PBEsol+U search for the lowest filling of the orbitals, 2 runs (18 atoms, 9 k-points, spin-polarised, light settings): 3 to 23 s each on 4 vCPUs (AMD EPYC).", "PBEsol+U relaxation (18 atoms, 36 k-points, spin-polarised, 6 steps): 14 s on 4 vCPUs (AMD EPYC).", "PBEsol+U single point with band energies, 2 runs (18 atoms, 196 k-points, spin-polarised): 8 s (bands at 9 k-points) and 13 s (bands at 47 k-points) on 16 vCPUs (AMD EPYC).", "PBEsol+U DFPT permittivity and Born charges with their ground state (18 atoms, 108 k-points, further k-points of its own for the field's response, spin-polarised): 33 s on 16 vCPUs (AMD EPYC).", "phono3py and FourPhonon, phonon Boltzmann transport with three-phonon scattering and randomly sampled four-phonon processes, after a fit of force constants to given forces (9 atoms, 1,053 three-phonon q-points): 3.8 min on 16 vCPUs (AMD EPYC).", "Together these used 62 vCPU-hours."]}}